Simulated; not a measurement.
{"formula": "VS", "space_group": "P6_3/mmc", "property": "surface energy and band edges", "of": {"face": "(1 0 -1 2)", "termination": "S, with 2 V at 0.34 Å beneath it as cut"}, "method": {"name": "r²SCAN on a slab, with HSE06 for the band edges that are marked so", "program": "dft", "known_error": "Magnets with a gap are untested, and on ten faces of other crystals ionisation energies were on average 0.8 eV too low in r²SCAN and 0.4 eV off in HSE06, and up to 1.7 and 1.1 too low."}, "notes": ["The slab was started in the crystal's magnetic order, and no other was tried at the face.", "The band edges are the crystal's own, and leave out the face's states in the gap.", "The moments are sizes, for each element's outermost atoms, however deep those lie. Each is within a sphere whose radius is about 0.4 of its atom's shortest bond, so a change in that bond at the face changes the value by that alone.", "The cut breaks 20.3 V–S (2.49 to 2.52 Å) and 6.8 V–V (2.92 Å) bonds per nm², for the two new faces together.", "The slab's atoms weren't shaken in DFT, so any distortion that orders the orbitals at the face may have been missed. In our tests with a U on six faces whose ions have a choice of orbitals, shaking lowered two surface energies, by 12 and 23%.", "The slab is bare and stoichiometric. A learned potential (PET-OMat) chose its cut and starting positions, from which r²SCAN relaxed it, with its middle held. A reconstruction may have been missed.", "The remaining notes are on the crystal's structure and ground state.", "A non-collinear magnetic order, of which none was calculated, may be lower.", "r²SCAN can choose the wrong magnetic order, or give one to a crystal that really has none."], "caution": "The crystal's structure or ground state is in some doubt; see the notes after the results.", "values": {"surface_energy_J_per_m2": 1.22, "ionisation_energy_eV": 4.25, "electron_affinity_eV": 3.05, "ionisation_energy_hse06_eV": 4.93, "electron_affinity_hse06_eV": 2.26, "gap_at_face_eV": 0.6, "filled_surface_states_above_valence_top_eV": 0.16, "empty_surface_states_below_conduction_bottom_eV": 0.44, "tensile_surface_stress_averaged_over_directions_N_per_m": 1.5, "outer_atoms_move_out_from_slab_middle_A": {"S": 0.0}, "moment_within_spheres_of_topmost_atoms_μB": {"V": 2.2}, "their_moment_within_spheres_in_the_crystal_μB": {"V": 2.22}}, "structure": {"cell": {"a": 3.518, "c": 5.848}, "sites": [["V", "2a", 0, 0, 0], ["S", "2c", "1/3", "2/3", 0.25]], "relaxed_in": "r²SCAN", "starting_structure": "a calculated one from the Materials Project", "slab": {"atoms": 80, "thickness_A": 21.2, "surface_cell": {"a": 6.97, "b": 8.49, "gamma": 90.0}}}, "ground_state": {"method": "r²SCAN", "program": "dft", "energy_above_hull_meV_per_atom": 0, "magnetic_order": "antiferromagnetic"}, "notes_on_the_results": {"notes": ["The remaining notes are on the crystal's structure and ground state.", "In its magnetic order, a distortion strains the crystal by up to 1.0% and shifts atoms by up to 0.09 Å, which is averaged out in the structure that is given.", "Without a U, the gap in r²SCAN of a compound with moments on an open d shell can be several times too narrow."]}, "run_times": {"this_property": ["The learned potential PET-OMat, first guess at the structure, which DFT may not use (16 atoms): 8 s on 4 vCPUs (AMD EPYC).", "The learned potential PET-OMat, screening and relaxations of candidate slabs, 4 runs: from 45 s (at most 96 atoms, 1 face) to 3.1 min (at most 96 atoms, 8 faces) on 16 vCPUs, summing to 9.6 min.", "r²SCAN relaxation in a fixed cell, 7 runs (spin-polarised, cell with vacuum): from 2.0 min (32 atoms, 9 k-points, 5 steps) to 20 min (80 atoms, 12 k-points, 3 steps) on 16 vCPUs (AMD EPYC), summing to 62 min.", "r²SCAN relaxation in a fixed cell (48 atoms, 6 k-points, spin-polarised, cell with vacuum, 6 steps): 15 min on 32 vCPUs (AMD EPYC).", "r²SCAN single point, 15 runs (spin-polarised): from 13 s (16 atoms, 160 k-points) to 15 min (80 atoms, 20 k-points, cell with vacuum) on 16 vCPUs (AMD EPYC), summing to 54 min.", "r²SCAN single point with band energies, 4 runs (spin-polarised, cell with vacuum): from 3.8 min (48 atoms, 25 k-points, bands at 29 k-points) to 29 min (80 atoms, 20 k-points, bands at 18 k-points) on 16 vCPUs (AMD EPYC), summing to 68 min.", "r²SCAN single point with band energies (16 atoms, 36 k-points, bands at 1 k-point, spin-polarised): 22 s on 4 vCPUs (AMD EPYC).", "HSE06 single point with band energies (16 atoms, 36 k-points, bands at 3 k-points, spin-polarised): 3.0 min on 16 vCPUs (Intel Xeon).", "HSE06 single point, 4 runs (spin-polarised, cell with vacuum): from 24 min (32 atoms, 9 k-points) to 72 min (48 atoms, 6 k-points) on 16 vCPUs (AMD EPYC), summing to 3.5 h.", "r²SCAN relaxation in a fixed cell, with its SCF unconverged (48 atoms, 6 k-points, spin-polarised, cell with vacuum): 4.5 min on 16 vCPUs (AMD EPYC).", "Together these used 118 vCPU-hours.", "These runs were for 4 cuts of its faces together."]}}